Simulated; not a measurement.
{"formula": "Mg4MnSe5", "space_group": "I-4", "property": "lattice thermal conductivity", "of": {"temperature_K": 300}, "method": {"name": "the phonons' Boltzmann equation with three-phonon, four-phonon and isotope scattering but none by spins, and wave-like tunnelling between branches, on forces from r²SCAN+rVV10", "program": "The DFT code, phono3py 4.13 and FourPhonon 1.3, with our own scripts for the force constants", "known_error": "In our test of r²SCAN near 300 K on 44 crystals that are bonded in three dimensions, it lay typically 13% above single crystals' measured values and 50% above polycrystals', and one in ten was off by a factor of 2. None of those was a metal or a magnet, or held hydrogen."}, "notes": ["The conductivity is a mean over directions, for the perfect lattice as it is at 0 K, whether or not that survives to this temperature.", "The force constants were fitted to the forces in 70 randomly displaced supercells, with Born charges found by perturbation theory with PBEsol+U, on the crystal as relaxed in that, with a U of 3.9 eV on Mn.", "The strongest bonds set the cubic forces' share, which says little of a loosely held atom.", "The carriers' medians are weighted by the heat that each mode carries, and that of the free path needn't be the product of the other two. These medians follow whichever modes still carry the heat, so more scattering can raise them.", "Branches are counted from the lowest at each wavevector.", "The phonons' mesh has 882 wavevectors, and a listed mode's share of the heat is that of all its equivalent wavevectors together. The modes nearest Γ also stand for the longer waves that the mesh misses, so their shares, and those of the lowest frequencies, depend on the mesh. The four-phonon rates are sampled at random, so the lifetime and share of a mode that is scattered mostly that way can be far off.", "Tunnelling between branches is in the conductivity, and is left out of the shares of the heat and of the medians.", "The grains' walls are taken to scatter every phonon.", "The crystal is taken as perfectly ordered, and any mixing of its elements on one kind of site, as in a solid solution, would usually lower the conductivity, and greatly if their masses differ widely.", "An element's sites are numbered in the order in which the structure lists them.", "The heat capacity and the diffusivity too are the vibrations' alone.", "Wavevectors q are in the reciprocal axes of the conventional cell.", "The remaining notes are on the crystal's structure and ground state.", "Without a U, the gap in r²SCAN+rVV10 of a compound with moments on an open d shell can be several times too narrow.", "r²SCAN+rVV10 can choose the wrong magnetic order, or give one to a crystal that really has none."], "caution": "The crystal's structure or ground state is in some doubt; see the notes after the results.", "values": {"conductivity_W_per_m_K": 16, "conductivity_by_axis_W_per_m_K": {"a": 16, "b": 16, "c": 15}, "isotopically_pure_conductivity_W_per_m_K": 17, "conductivity_in_100_nm_grains_W_per_m_K": 6.8, "frequency_below_which_heat_is_carried_in_100_nm_grains_cm-1": {"50%": 60, "90%": 114}, "percent_of_heat_by_the_lowest_three_branches_in_100_nm_grains": 52, "lattice_thermal_diffusivity_mm2_per_s": 11, "isochoric_heat_capacity_MJ_per_m3_K": 1.48, "heat_carriers": {"median_free_path_nm": 180, "median_speed_km_per_s": 2.5, "median_lifetime_ps": 69, "percent_of_heat_capacity_that_carries_half_the_heat": 1.1}, "frequency_below_which_heat_is_carried_cm-1": {"50%": 41, "90%": 93}, "percent_of_heat_by_frequency_cm-1": {"0 to 20": 10, "20 to 40": 38, "40 to 60": 26, "60 to 80": 10, "80 to 100": 9, "100 to 120": 4, "over 120": 4}, "percent_of_heat_by_branch": {"1": 21, "2": 29, "3": 26, "4": 3, "5": 2, "6": 2, "7 to 30": 18}, "modes_that_carry_the_most_heat": [{"branch": 3, "at": "q = (1/7, 0, 1/9)", "equivalent_wavevectors": 8, "frequency_cm-1": 38, "speed_km_per_s": 4.7, "lifetime_ps": 190, "percent_of_heat": 6.4}, {"branch": 3, "at": "q = (1/7, 0, 0)", "equivalent_wavevectors": 4, "frequency_cm-1": 22, "speed_km_per_s": 4.4, "lifetime_ps": 280, "percent_of_heat": 4.2}, {"branch": 2, "at": "q = (1/7, 0, 0)", "equivalent_wavevectors": 4, "frequency_cm-1": 13, "speed_km_per_s": 2.7, "lifetime_ps": 530, "percent_of_heat": 3.0}, {"branch": 3, "at": "q = (1/7, 1/7, 0)", "equivalent_wavevectors": 4, "frequency_cm-1": 32, "speed_km_per_s": 4.4, "lifetime_ps": 220, "percent_of_heat": 2.9}, {"branch": 3, "at": "q = (1/7, 1/7, 1/9)", "equivalent_wavevectors": 8, "frequency_cm-1": 46, "speed_km_per_s": 4.7, "lifetime_ps": 91, "percent_of_heat": 2.7}, {"branch": 2, "at": "q = (1/7, 0, 1/9)", "equivalent_wavevectors": 8, "frequency_cm-1": 21, "speed_km_per_s": 3.1, "lifetime_ps": 180, "percent_of_heat": 2.6}, {"branch": 2, "at": "q = (1/7, 1/7, 1/9)", "equivalent_wavevectors": 8, "frequency_cm-1": 22, "speed_km_per_s": 3.0, "lifetime_ps": 150, "percent_of_heat": 1.8}, {"branch": 3, "at": "q = (0, 0, 1/9)", "equivalent_wavevectors": 2, "frequency_cm-1": 27, "speed_km_per_s": 4.2, "lifetime_ps": 190, "percent_of_heat": 1.7}], "heat_capacity_weighted_anharmonic_linewidth_percent_of_frequency": 0.87, "cubic_forces_at_classical_thermal_displacements_percent_of_harmonic": 22, "four_phonon_percent_of_heat_carrying_phonons_scattering": 16, "tunnelling_percent_of_conductivity": 1}, "structure": {"cell": {"a": 9.348, "c": 5.913}, "sites": [["Mg", "8g", 0.1002, 0.2994, 0.4993], ["Mn", "2a", 0, 0, 0], ["Se", "2c", 0, 0.5, 0.25], ["Se", "8g", 0.0988, 0.8013, 0.7525]], "relaxed_in": "r²SCAN+rVV10", "starting_structure": "a calculated one, made by putting other elements into a structure from the Materials Project or the Crystallography Open Database and relaxing it with the learned potential PET-OMat"}, "ground_state": {"method": "r²SCAN+rVV10", "program": "dft", "energy_above_hull_meV_per_atom": 31, "magnetic_order": "antiferromagnetic", "kind_of_order_is_decided_in_this_method": false}, "notes_on_the_results": {"notes": ["The forces are those of the antiferromagnetic state that was calculated, at 0 K. Its spins then have less symmetry than the crystal, so the fit averages the force constants over their domains, and misses the harmonic forces by 0.7%. Heat that the spins carry is left out, and so is their scattering of phonons. That scattering would lower the lattice's part, above all where the spins are disordered. In our test at 300 K, MnF₂, MnO and MnTe, and NiO and Fe₂O₃ with a U, came out at 0.7 to 1.4 times their measured conductivities, but Cr₂O₃ at 3.4 times.", "The conductivity would be 20% higher without four-phonon scattering, and 2% lower in the relaxation-time approximation.", "Our own correction for the longest sound waves, which phono3py's mesh samples poorly, gives 12% of the conductivity.", "By the fitted force constants, the lowest optical mode at Γ is 81 cm⁻¹, moving the atoms mostly perpendicular to c, with 64% of its kinetic energy on Se (47% on Se2 and 16% on Se1), 24% on Mn and 13% on Mg; and the lowest mode of the waves that double the cell, at q = (1/2, 1/2, 0), is 46 cm⁻¹, moving the atoms mostly perpendicular to c, with 67% of its kinetic energy on Se (67% on Se2), 21% on Mn and 12% on Mg. A mode can be low because its atoms are heavy, so these shares needn't show which atom is held most loosely.", "A separate calculation of its harmonic spectrum, by frozen waves, found no imaginary mode at its own wavevectors.", "The remaining notes are on the crystal's structure and ground state.", "The magnetic order is undecided, since the lowest states are too close to rank with confidence.", "The gap depends on the order: in r²SCAN+rVV10 and on the same k-points, another state, with a net moment of 5.0 μB per formula unit, has a gap that is 0.21 eV narrower."]}, "run_times": {"this_property": ["Drawing of randomly displaced supercells: 1 s on 4 vCPUs (AMD EPYC).", "r²SCAN+rVV10 single point, 74 runs (spin-polarised): from 19 s (60 atoms, 4 k-points) to 3.7 min (100 atoms, 2×2×2 k-mesh) on 16 vCPUs (AMD EPYC), summing to 77 min.", "PBEsol+U single point, 2 runs (20 atoms, spin-polarised): 53 s (24 k-points) and 2.8 min (96 k-points) on 4 vCPUs (Intel Xeon).", "PBEsol+U relaxation (20 atoms, 24 k-points, spin-polarised, 4 steps): 44 s on 4 vCPUs (AMD EPYC 9R45).", "PBEsol+U single point with band energies (20 atoms, 96 k-points, bands at 90 k-points, spin-polarised): 7.7 min on 4 vCPUs (Intel Xeon Platinum 8488C).", "PBEsol+U single point with band energies (20 atoms, 96 k-points, bands at 29 k-points, spin-polarised): 42 s on 16 vCPUs (AMD EPYC).", "PBEsol+U DFPT permittivity and Born charges with their ground state (20 atoms, 45 k-points, further k-points of its own for the field's response, spin-polarised): 2.5 min on 16 vCPUs (AMD EPYC).", "phono3py and FourPhonon, phonon Boltzmann transport with three-phonon scattering and randomly sampled four-phonon processes, after a fit of force constants to given forces (10 atoms, 882 three-phonon q-points): 3.2 min on 16 vCPUs (AMD EPYC).", "Together these used 23 vCPU-hours."]}}